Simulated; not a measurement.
{"formula": "Sc3BiPO", "space_group": "P2_1/m", "property": "relaxed structure and formation energy", "method": {"name": "r²SCAN", "program": "dft", "known_error": "On compounds other than oxides and halides in our tests, it missed measured formation enthalpies by 0.06 eV per atom and volumes by 1.6% on average. Its competing phases and elements may have used any of our builds. Put on one zero, their energies agreed within 0.13 meV per atom in nine of ten, but about one magnetic run in fifty ended in another state."}, "notes": ["A learned potential took the relaxation's first steps, and DFT finished it. No distortion of lower symmetry was looked for, except any that an order of spins or orbitals brings, so the crystal may be unstable against one.", "The values with spin–orbit coupling rest on a further run, with no atom moved. All the others leave it out.", "The hull is built from a list of measured and predicted phases of these elements, in the same method. Most of those were relaxed by a learned potential and then loosely by DFT, which in a few left the potential's cell as it was.", "In our tests the cohesive energies of 22 transition metals missed by 0.4 eV per atom on average, and a compound carries its elements' errors in proportion.", "Without spin–orbit coupling, which lowers free atoms of Tl, Pb, Bi and Po, the cohesive energy is too high.", "The states at the Fermi level are averaged over about 0.1 eV.", "A label such as Sc1 counts that element's sites, in the structure's order.", "Our list of phases has no other structure of this formula, so none was compared."], "structure": {"cell": {"a": 8.22, "b": 3.83, "c": 8.329, "beta": 102.91}, "sites": [["Sc", "2e", 0.0698, 0.25, 0.3531], ["Sc", "2e", 0.3419, 0.25, 0.9819], ["Sc", "2e", 0.6293, 0.25, 0.3428], ["Bi", "2e", 0.6779, 0.25, 0.7213], ["P", "2e", 0.1527, 0.25, 0.6717], ["O", "2e", 0.5909, 0.25, 0.0886]], "relaxed_in": "r²SCAN", "before_relaxation": {"source": "a calculated one from the Alexandria database", "space_group": "P2_1/m", "cell": {"a": 8.455, "b": 3.747, "c": 8.473, "beta": 103.8}, "sites": [["Sc", "2e", 0.0631, 0.25, 0.3566], ["Sc", "2e", 0.3418, 0.25, 0.9784], ["Sc", "2e", 0.6357, 0.25, 0.3454], ["Bi", "2e", 0.6807, 0.25, 0.7229], ["P", "2e", 0.1533, 0.25, 0.672], ["O", "2e", 0.5876, 0.25, 0.0923]]}}, "values": {"formation_energy_eV_per_atom": -1.853, "energy_above_hull_meV_per_atom": 95, "cohesive_energy_eV_per_atom": 5.29, "band_gap_eV": 0.0, "states_at_fermi_level_per_eV_per_atom": 0.47, "unenhanced_sommerfeld_coefficient_mJ_per_K2_per_mol_of_atoms": 1.1, "density_g_per_cm3": 5.08, "volume_Å3_per_atom": 21.3, "magnetic_order": "none", "formation_energy_with_spin_orbit_eV_per_atom": -1.845, "band_gap_with_spin_orbit_eV": 0.0, "states_at_fermi_level_with_spin_orbit_per_eV_per_atom": 0.46, "dimensions_of_bonding": 3, "is_polar": false, "nearest_neighbours_Å": {"Sc–O": 2.04, "Sc–P": 2.59, "Sc–Bi": 2.99}, "neighbours": {"Sc1": "3 P (1 at 2.59 and 2 at 2.62 Å), 2 Bi at 2.99 Å and 5 Sc (2 at 3.50, 1 at 3.60 and 2 at 3.66 Å)", "Sc2": "3 O (1 at 2.04 and 2 at 2.11 Å), 1 P at 2.70 Å, 2 Bi at 3.16 Å and 5 Sc (2 at 3.19, 2 at 3.37 and 1 at 3.38 Å)", "Sc3": "1 O at 2.07 Å, 2 P at 2.64 Å, 3 Bi (1 at 3.09 and 2 at 3.12 Å) and 6 Sc at 3.37 to 3.66 Å", "Bi": "7 Sc at 2.99 to 3.16 Å", "P": "6 Sc at 2.59 to 2.70 Å [PSc₆ octahedron, angles 78 to 109°]", "O": "4 Sc (1 at 2.04, 1 at 2.07 and 2 at 2.11 Å)"}, "shortest_distances_of_other_pairs_Å": {"Bi–Bi": 3.83}, "lowest_mixture_of_other_formulas": [{"formula": "Sc6BiP4", "space_group": "Cmcm", "share_of_atoms": 0.458, "formation_energy_eV_per_atom": -1.44, "structure_is_by_analogy": true}, {"formula": "Sc2O3", "space_group": "Ia-3", "share_of_atoms": 0.278, "formation_energy_eV_per_atom": -3.857, "structure_is_from": "the Materials Project"}, {"formula": "ScBi", "space_group": "P6_3/mmc", "share_of_atoms": 0.208, "formation_energy_eV_per_atom": -0.85, "structure_is_from": "our own calculations"}, {"formula": "Sc5Bi3", "space_group": "Pnma", "share_of_atoms": 0.056, "formation_energy_eV_per_atom": -0.711, "structure_is_from": "the Materials Project"}], "energy_above_that_mixture_meV_per_atom": 95}, "notes_on_the_results": {"notes": ["Through its 3 P, Sc1 shares edges with 3 Sc, and corners with 9 Sc (Sc–P–Sc 89 to 173°). Through its 1 P and 3 O, Sc2 shares edges with 4 Sc, and corners with 6 Sc (Sc–O/P–Sc 109 to 161°). Through its 2 P and 1 O, Sc3 shares edges with 3 Sc, and corners with 7 Sc (Sc–O/P–Sc 89 to 173°). That count leaves out Bi.", "The formation energy is relative to hcp Sc (ferromagnetic in r²SCAN, unlike the real metal; the moments lower that metal by about 40 meV per Sc atom), rhombohedral Bi, black P (measured enthalpies usually start from red P or else from white P, which lies higher) and O₂ molecules.", "No lower state came from starting with parallel or opposed spins."]}, "run_times": {"relaxation_and_ground_state": ["The learned potential PET-MAD, first guess at the structure, which DFT may not use (12 atoms): 11 s on 4 vCPUs (AMD EPYC).", "r²SCAN single point, 4 runs (12 atoms): from 13 s (160 k-points, light settings) to 21 s (36 k-points, spin-polarised) on 4 vCPUs (Intel Xeon), summing to 70 s.", "r²SCAN single point, 9 runs: from 11 s (12 atoms, 144 k-points, spin-polarised, light settings) to 53 s (24 atoms, 80 k-points, spin-polarised, light settings) on 16 vCPUs (Intel Xeon), summing to 4.4 min.", "r²SCAN relaxation (12 atoms, 150 k-points, 6 steps): 20 s on 16 vCPUs (Intel Xeon).", "r²SCAN single point with band energies (12 atoms, 160 k-points, bands at 255 k-points): 38 s on 16 vCPUs (Intel Xeon).", "r²SCAN single point with density of states (12 atoms, 80 k-points, 640-point k-mesh for the density of states): 19 s on 16 vCPUs (Intel Xeon).", "r²SCAN+SOC single point with density of states (12 atoms, 80 k-points, 640-point k-mesh for the density of states): 93 s on 16 vCPUs (Intel Xeon).", "Together these used 2.0 vCPU-hours."]}}